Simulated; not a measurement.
{"material": "amorphous SiO₂/largely crystalline HfO₂ with an oxide layer of 75% Dy and 25% Sm", "family": "dipole layers between amorphous silica and largely crystalline hafnia", "design": {"dopant": "Dy", "codopant": "Sm", "share": 25}, "added_cations_1e14_per_cm2": {"Dy": 5.44, "Sm": 1.81}, "method": "Learned potentials made this structure. NEP89 quenched the two films, and PET-MAD relaxed them, and then, with every mass set to 25 u, melted the middle of the stack at 5000 K, held it at 3200 K for 4.5 ps, cooled it to 1400 K in 9 ps and then to 100 K, and relaxed it. r²SCAN in our DFT code at 500 eV (PAW, Γ point, dipole correction) then relaxed it for up to 12 steps, towards 0.12 eV/Å. Atoms tagged 0 stayed where the potentials put them, and those tagged 2 moved as one body. The undoped stacks' and crystalline oxides' values were calculated beforehand in our DFT code, with the same PAW files. A threshold shift is the vacuum step of a blank, which is the same stack with a layer of HfO₂, less this stack's. The learned potential is poor for open 4f shells, so it melted Y in place of Dy, and only the DFT relaxation tells the two apart. There Dy is trivalent, with its 4f electrons held in the core, so their levels are left out of the gap. The learned potential is poor for open 4f shells, so it melted Y in place of Sm, and only the DFT relaxation tells the two apart. There Sm is trivalent, with its 4f electrons held in the core, so their levels are left out of the gap.", "check_against_measurements": "This method missed its check: for six elements, differences between mean shifts were 0.32 V off, where 0.25 was allowed and predicting no change gives 0.44. That supports a large change's direction, and not its size. The other quantities are unchecked. Measured with Dy alone, in other stacks: about −0.25 V from a 1 nm cap, of which an unknown share reached the interface (Van Elshocht et al., Journal of Vacuum Science and Technology B 27, 209, 2009). No measured shift was compared for Sm.", "limits": "There is no silicon channel, gate metal or fixed charge, and the layer was put at the interface by hand. The potentials have no explicit long-range electrostatics. PET-MAD's energies favour large dipoles more than r²SCAN's do, so it probably exaggerates differences between layers. The slab's free faces can set its gap. The melt's height is fixed by an assumed volume for each oxide, which the added thickness mostly repeats.", "note": "This is one small glass. Its step scatters from glass to glass by 0.6 to 1.2 V, depending on the layer, so only the mean of many is a prediction. A state's shares are as our DFT code divides it among the atoms, and another division would give other shares.", "caution": "Some of these results are doubtful; see the notes after them.", "zero_of_the_shifts": "The blank only adds HfO₂ to HfO₂, which should shift nothing, yet its vacuum step lies 0.26 ± 0.05 V from that of the stack with no layer, for an unknown cause. So the zero of these shifts is unsure by about that much, and those from the blank were mostly more negative than the measured ones.", "threshold_shift_of_all_cells_V": {"mean": -0.396, "standard_error": 0.062, "cells": 128, "mean_from_the_stack_with_no_layer": -0.131}, "r2SCAN": {"vacuum_step_hafnia_less_silica_eV": -1.029, "slab_gap_eV": 3.86, "highest_filled_state_shares": {"O": 0.96, "Si": 0.0, "Hf": 0.03, "Dy": 0.01, "Sm": 0.0}, "lowest_empty_state_shares": {"O": 0.43, "Si": 0.0, "Hf": 0.57, "Dy": 0.0, "Sm": 0.0}, "threshold_shift_V": -0.354, "largest_force_left_eV_per_angstrom": 0.246, "dopants": {"Dy": {"effective_coordination_number": 5.09, "oxygen_bond_angstrom": 2.259, "share_of_its_oxygens_on_Si": 0.59, "share_of_its_oxygens_on_Hf": 0.67}, "Sm": {"effective_coordination_number": 4.07, "oxygen_bond_angstrom": 2.285, "share_of_its_oxygens_on_Si": 0.88, "share_of_its_oxygens_on_Hf": 0.25}}, "Si_O_Si_bridges": 36, "oxygens_on_one_Si": 24, "O_O_bonds": 0}, "structure_from_the_learned_potentials": {"cell_angstrom": [10.5, 10.5, 29.0], "elements": "O O O O O O O O Si O Si O O O Si O Si O O Si O Si O O Si Si Si O O O Si O O O Si O Si O O O Si O O O O O O O O Si Si Si Si O Si O O O O Si O O Si O Si O Si O O O Si Si Hf O O Hf Hf O O O O Hf O O O O O Hf O Hf O O O O Hf O O Hf O Hf O Hf O O O O O O Hf O O O O Hf Hf Hf O Hf O O Hf O O O Hf O Hf O O O Hf Hf O O Hf O Hf O O O Hf O Hf O O O Dy Sm O O Dy O Dy O O O Sm O O Dy Dy O Dy O", "tags": "00101010110110110010100000011110010101010110100010100010111100111010101121212222121221211112112121121212221122221211212211212212212211211112121111111111111111111111", "positions_angstrom": [[5.346, 7.885, 5.347], [6.791, 5.822, 5.748], [1.072, 8.704, 13.56], [0.037, 2.566, 6.563], [8.46, 7.387, 14.286], [3.437, 4.273, 7.982], [9.669, 5.199, 14.61], [1.665, 0.792, 5.595], [7.076, 10.427, 11.581], [8.988, 3.128, 11.365], [1.586, 2.216, 6.357], [7.485, 4.818, 9.976], [9.256, 7.138, 10.504], [2.336, 8.826, 7.094], [8.581, 0.36, 9.033], [1.792, 3.401, 9.834], [7.77, 0.373, 6.196], [4.191, 5.452, 5.724], [0.801, 4.3, 16.689], [1.474, 7.513, 7.57], [5.693, 3.204, 14.131], [8.383, 5.905, 6.017], [7.542, 0.557, 7.792], [5.347, 9.317, 7.544], [9.937, 8.491, 5.807], [5.214, 8.133, 8.658], [2.143, 9.734, 5.733], [9.734, 0.522, 14.39], [7.865, 8.963, 11.578], [7.803, 0.763, 10.392], [2.468, 7.853, 13.708], [5.153, 6.782, 7.743], [8.458, 3.424, 7.883], [3.485, 8.376, 14.839], [2.932, 2.97, 8.797], [3.89, 1.922, 12.174], [5.375, 6.476, 6.146], [8.851, 9.243, 9.108], [8.534, 5.994, 7.643], [8.048, 2.863, 14.712], [9.028, 3.075, 6.385], [2.56, 0.303, 15.035], [10.057, 4.971, 9.343], [8.937, 9.77, 5.897], [0.929, 6.077, 11.411], [9.098, 7.178, 5.271], [3.725, 9.862, 5.292], [1.899, 6.135, 6.79], [9.975, 1.121, 8.993], [8.52, 4.809, 8.753], [8.086, 8.271, 10.129], [2.922, 4.879, 6.551], [5.168, 9.394, 5.915], [10.449, 7.977, 7.262], [3.902, 9.877, 15.33], [0.84, 8.941, 5.028], [6.638, 7.889, 9.491], [1.901, 6.416, 14.253], [3.173, 7.924, 12.244], [4.591, 2.959, 11.128], [6.382, 10.398, 5.482], [2.355, 1.893, 7.744], [0.1, 6.307, 10.049], [4.164, 2.304, 9.639], [7.548, 3.806, 11.302], [8.192, 1.866, 5.688], [7.066, 4.058, 14.151], [2.261, 3.598, 5.76], [1.34, 7.055, 9.166], [8.988, 4.465, 5.533], [9.27, 0.004, 15.882], [8.509, 6.171, 15.332], [3.864, 2.531, 23.546], [1.314, 6.492, 17.734], [2.575, 4.284, 23.916], [2.356, 5.616, 16.144], [1.198, 4.283, 22.447], [0.076, 9.533, 22.15], [7.856, 6.026, 21.956], [7.85, 9.528, 21.955], [7.659, 0.134, 15.944], [3.86, 9.531, 23.547], [4.055, 6.212, 16.948], [5.329, 6.032, 22.149], [5.014, 7.781, 23.968], [6.718, 4.28, 20.396], [2.602, 9.531, 21.964], [6.597, 1.244, 14.697], [9.409, 9.244, 18.927], [0.322, 4.729, 18.648], [3.811, 0.809, 19.22], [7.82, 7.78, 23.908], [6.53, 0.834, 20.303], [3.953, 8.149, 19.605], [1.197, 7.784, 22.448], [6.987, 7.772, 20.209], [2.569, 0.781, 23.918], [2.84, 9.667, 19.806], [1.381, 9.396, 18.477], [3.866, 6.031, 23.544], [8.977, 4.039, 19.073], [6.449, 4.283, 22.442], [1.431, 0.749, 20.368], [10.261, 7.784, 23.972], [5.016, 4.282, 23.969], [2.572, 7.784, 23.92], [1.278, 2.345, 13.934], [1.405, 4.286, 20.273], [9.109, 9.531, 23.539], [2.606, 6.035, 21.963], [0.078, 2.534, 22.15], [5.325, 9.534, 22.152], [6.604, 2.468, 18.156], [9.111, 2.532, 23.54], [5.417, 0.819, 17.98], [0.143, 0.616, 18.691], [5.012, 0.783, 23.971], [2.57, 2.623, 19.771], [7.819, 0.784, 23.904], [10.259, 0.782, 23.968], [10.303, 7.829, 17.792], [5.552, 10.145, 11.19], [7.822, 4.285, 23.917], [6.507, 9.649, 18.277], [6.442, 0.783, 22.439], [7.853, 2.54, 21.956], [7.73, 9.681, 19.846], [0.081, 6.034, 22.155], [10.263, 4.281, 23.97], [9.043, 1.048, 19.764], [1.196, 0.783, 22.446], [9.11, 6.03, 23.542], [1.018, 2.459, 18.526], [6.5, 5.885, 18.215], [6.445, 7.783, 22.438], [5.098, 1.775, 16.22], [1.034, 0.342, 13.659], [4.392, 9.712, 16.852], [3.402, 4.025, 15.692], [2.604, 2.529, 21.965], [7.784, 5.888, 19.704], [5.326, 2.534, 22.151], [7.701, 2.591, 19.796], [9.74, 6.469, 19.316], [1.387, 0.453, 11.715], [3.881, 3.513, 18.692], [3.114, 6.292, 10.725], [3.558, 10.121, 11.191], [4.935, 0.066, 14.278], [4.12, 4.515, 11.234], [5.258, 7.715, 18.04], [8.98, 6.6, 16.805], [3.587, 2.358, 14.395], [10.003, 9.133, 16.258], [7.402, 4.692, 12.693], [6.219, 2.89, 11.202], [0.245, 2.174, 10.636], [9.918, 1.203, 16.822], [7.278, 0.666, 12.971], [10.168, 6.868, 13.194], [5.208, 4.219, 17.198], [3.96, 8.209, 9.666], [10.214, 3.048, 15.278], [7.103, 5.243, 15.301]]}, "structure_after_r2SCAN": {"cell_angstrom": [10.5, 10.5, 29.0], "elements": "O O O O O O O O Si O Si O O O Si O Si O O Si O Si O O Si Si Si O O O Si O O O Si O Si O O O Si O O O O O O O O Si Si Si Si O Si O O O O Si O O Si O Si O Si O O O Si Si Hf O O Hf Hf O O O O Hf O O O O O Hf O Hf O O O O Hf O O Hf O Hf O Hf O O O O O O Hf O O O O Hf Hf Hf O Hf O O Hf O O O Hf O Hf O O O Hf Hf O O Hf O Hf O O O Hf O Hf O O O Dy Sm O O Dy O Dy O O O Sm O O Dy Dy O Dy O", "tags": "00101010110110110010100000011110010101010110100010100010111100111010101121212222121221211112112121121212221122221211212211212212212211211112121111111111111111111111", "positions_angstrom": [[5.346, 7.885, 5.347], [6.791, 5.822, 5.748], [0.763, 8.906, 13.325], [0.037, 2.566, 6.563], [8.128, 7.602, 14.212], [3.437, 4.273, 7.982], [9.298, 5.39, 14.413], [1.665, 0.792, 5.595], [7.101, 10.534, 11.403], [8.91, 3.352, 11.494], [1.586, 2.216, 6.357], [7.44, 4.885, 9.926], [9.222, 7.15, 10.507], [2.336, 8.826, 7.094], [8.677, 0.348, 8.942], [1.793, 3.474, 9.8], [7.77, 0.373, 6.196], [4.191, 5.452, 5.724], [0.424, 4.618, 16.505], [1.474, 7.513, 7.57], [5.383, 3.445, 14.016], [8.383, 5.905, 6.017], [7.542, 0.557, 7.792], [5.347, 9.317, 7.544], [9.937, 8.491, 5.807], [5.214, 8.133, 8.658], [2.143, 9.734, 5.733], [9.458, 0.732, 14.154], [7.866, 9.043, 11.509], [8.09, 0.855, 10.384], [2.089, 7.996, 13.637], [5.153, 6.782, 7.743], [8.458, 3.424, 7.883], [2.962, 8.55, 14.872], [2.932, 2.97, 8.797], [3.946, 1.993, 12.239], [5.375, 6.476, 6.146], [8.862, 9.23, 9.055], [8.534, 5.994, 7.643], [7.719, 3.018, 14.563], [9.028, 3.075, 6.385], [2.372, 0.566, 14.741], [10.04, 4.962, 9.373], [8.937, 9.77, 5.897], [0.871, 6.136, 11.442], [9.098, 7.178, 5.271], [3.725, 9.862, 5.292], [1.899, 6.135, 6.79], [10.069, 1.069, 8.774], [8.52, 4.809, 8.753], [8.07, 8.29, 10.079], [2.922, 4.879, 6.551], [5.168, 9.394, 5.915], [10.449, 7.977, 7.262], [3.587, 10.034, 15.163], [0.84, 8.941, 5.028], [6.652, 7.871, 9.456], [1.416, 6.626, 14.202], [3.023, 7.959, 12.319], [4.575, 3.032, 11.137], [6.382, 10.398, 5.482], [2.355, 1.893, 7.744], [0.089, 6.314, 10.06], [4.149, 2.356, 9.678], [7.457, 3.962, 11.309], [8.192, 1.866, 5.688], [6.769, 4.261, 14.068], [2.261, 3.598, 5.76], [1.313, 7.05, 9.163], [8.988, 4.465, 5.533], [8.933, 0.242, 15.624], [8.205, 6.362, 15.22], [3.283, 3.005, 23.355], [0.86, 6.839, 17.646], [1.994, 4.758, 23.725], [1.949, 5.95, 16.09], [0.617, 4.757, 22.255], [-0.505, 10.008, 21.959], [7.275, 6.5, 21.765], [7.269, 10.002, 21.764], [7.324, 0.372, 15.685], [3.279, 10.005, 23.356], [3.586, 6.623, 16.977], [4.748, 6.506, 21.958], [4.433, 8.255, 23.776], [6.128, 4.741, 20.181], [2.021, 10.006, 21.773], [6.214, 1.404, 14.445], [8.838, 9.677, 18.663], [-0.245, 5.134, 18.411], [3.23, 1.254, 18.97], [7.239, 8.254, 23.717], [5.955, 1.291, 20.113], [3.468, 8.645, 19.543], [0.616, 8.258, 22.257], [6.426, 8.237, 20.001], [1.988, 1.256, 23.727], [2.311, 10.124, 19.654], [0.83, 9.754, 18.386], [3.285, 6.505, 23.353], [8.398, 4.476, 18.902], [5.868, 4.757, 22.25], [0.879, 1.204, 20.18], [9.68, 8.258, 23.78], [4.435, 4.756, 23.778], [1.991, 8.258, 23.729], [1.0, 2.586, 13.789], [0.819, 4.734, 20.066], [8.528, 10.005, 23.348], [2.025, 6.509, 21.772], [-0.503, 3.008, 21.959], [4.744, 10.008, 21.96], [6.017, 2.876, 17.92], [8.53, 3.007, 23.349], [4.857, 1.203, 17.767], [-0.418, 1.014, 18.54], [4.431, 1.257, 23.78], [1.983, 3.088, 19.57], [7.238, 1.258, 23.713], [9.678, 1.256, 23.777], [9.875, 8.202, 17.674], [5.658, 10.287, 10.761], [7.241, 4.759, 23.726], [6.02, 10.132, 18.082], [5.861, 1.257, 22.248], [7.272, 3.014, 21.765], [7.206, 10.15, 19.658], [-0.5, 6.508, 21.964], [9.682, 4.755, 23.779], [8.461, 1.494, 19.555], [0.614, 1.257, 22.255], [8.529, 6.504, 23.351], [0.41, 2.885, 18.355], [6.106, 6.381, 18.008], [5.864, 8.257, 22.247], [4.63, 1.82, 15.855], [0.793, 0.556, 13.493], [3.927, 9.972, 16.732], [3.143, 4.464, 15.556], [2.023, 3.003, 21.773], [7.294, 6.336, 19.559], [4.745, 3.008, 21.96], [7.1, 3.046, 19.597], [9.231, 6.916, 19.199], [1.337, 0.655, 11.633], [3.299, 3.958, 18.481], [3.07, 6.365, 10.787], [3.723, 10.235, 11.566], [4.703, -0.133, 14.014], [4.059, 4.556, 11.31], [4.786, 8.159, 17.999], [8.742, 6.722, 16.691], [3.23, 2.758, 14.288], [9.624, 9.354, 16.032], [7.13, 4.915, 12.615], [6.2, 2.957, 11.162], [0.108, 2.29, 10.521], [9.561, 1.443, 16.585], [7.022, 0.756, 12.809], [9.791, 7.101, 13.021], [4.794, 4.754, 17.136], [3.992, 8.122, 9.704], [9.892, 3.293, 15.06], [6.796, 5.433, 15.231]]}, "notes_on_the_results": {"known_limit": "Where our DFT code holds a lanthanide's 4f shell in the core, it uses pslibrary's PAW files with an added f projector. That projector was set by agreement with VASP, so a repeat in VASP isn't wholly independent. "}, "run_times": ["melt and quench of 2 cells with the learned potential PET-MAD, 64 runs (164 atoms): 2,102 to 5,793 s each on 4 vCPUs (AMD EPYC, Intel Xeon).", "r²SCAN relaxation in our DFT code, 128 runs (164 atoms): 162 to 1,256 s each on 16 vCPUs (AMD EPYC, Intel Xeon).", "HSE06 single point in our DFT code, 4 runs (164 atoms): 432 to 1,277 s each on 16 vCPUs (AMD EPYC, Intel Xeon)."]}